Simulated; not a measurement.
{"formula": "Nb3Ru", "space_group": "P4/mmm", "property": "Mössbauer parameters", "of": {"nucleus": "99Ru"}, "method": {"name": "r²SCAN", "program": "dft", "known_error": "In our tests its isomer shifts missed 11 measured ones by 0.06 mm/s on average, of a range of 1.9."}, "notes": ["The parameters are for atoms at rest. Velocities are for the γ ray of 89.4 keV. The coupling is eQVzz, for the excited level's tabulated quadrupole moment Q of +231 mb (Stone, IAEA, INDC(NDS)-0833, 2021).", "The isomer shift is against Ru metal, from the density at the nucleus by a straight line that is fitted to the measured shifts of 11 sites. Four of those are complex ions, which we calculated in salts of our own choice. We haven't compared this nucleus's calculated couplings with measured ones."], "values": {"sites": {"Ru": {"isomer_shift_mm_per_s": 0.06, "quadrupole_coupling_mm_per_s": 0.64, "Vzz_1e21_V_per_m2": 8.23, "asymmetry": 0, "Vzz_axis": "along c"}}}, "structure": {"cell": {"a": 4.558, "c": 3.216}, "sites": [["Nb", "1a", 0, 0, 0], ["Nb", "2e", 0, 0.5, 0.5], ["Ru", "1c", 0.5, 0.5, 0]], "relaxed_in": "r²SCAN", "starting_structure": "a calculated one from the Open Quantum Materials Database"}, "ground_state": {"method": "r²SCAN", "program": "dft", "energy_above_hull_meV_per_atom": 0, "magnetic_order": "none"}, "notes_on_the_results": {"notes": ["By Löwdin's projections, Ru's d orbitals hold 7.25 electrons, and dxy + dx²−y² − (dxz + dyz)/2 − dz² is +0.05, with z along the axis of Vzz. These counts move charge from anions to cations, so they compare only between sites with like neighbours, and to about 0.03 electron. A positive imbalance makes Vzz more positive, but uneven p orbitals, which aren't counted, often outweigh it."]}, "run_times": {"this_property": ["r²SCAN single point with electric field gradients (4 atoms, 14,904 k-points): 11 s on 16 vCPUs (AMD EPYC).", "r²SCAN single point with electric field gradients (4 atoms, 5,746 k-points): 13 s on 4 vCPUs (AMD EPYC).", "r²SCAN single point (4 atoms, 3,146 k-points): 10 s on 4 vCPUs (AMD EPYC).", "Together these used 4.5 vCPU-minutes."]}}